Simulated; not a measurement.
{"film": "amorphous In–Ga–Zn oxide (In:Ga:Zn = 1:1:2)", "defect": "one F in place of an O", "series": "F atoms in place of O in amorphous In–Ga–Zn oxide (In:Ga:Zn = 1:1:2), from site to site", "method": "Plane-wave PAW DFT in our DFT code, at the one k-point (¼, ¼, ¼) and at the film's own fixed lattice. r²SCAN found the structures, with the middle of a smooth cutoff at 330 eV in the searches and then at 540 eV. HSE06, DD-PBE0 and HISS are single points at those structures, at 510 eV. DD-PBE0 has 1/ε∞ = 0.28 of exact exchange, by the film's calculated ε∞, and HISS is a double range-separated hybrid. An even number of electrons was relaxed without spin, and then tested for a lower magnetic state in r²SCAN, but not in the hybrids. \"HSE06, relaxed\" is no single point, but has each structure converged again in HSE06. At each charge DFT relaxed starting structures about the site. Where a first round of those gave a form of the wanted sort, with an even number of electrons, a learned potential proposed more. The lowest form of that sort was taken, which needn't be the lowest in the cell. Where hops were searched, it then settled, step by step, into any lower minimum that it reaches with its charge kept, either over less than 0.2 eV or, if that minimum is no hop away, by a way no higher than its lowest hop. The film wasn't annealed about it. At +1 it's the ion F⁻ at the chosen O's site, or within 2.5 Å of it. At −1, r²SCAN searched for a form that traps two further electrons on metals, of which one lies within 4.2 Å of that site or of the ion. Where there is none, or the level (+1/−1) lies over the conduction edge, it's a shallow donor as far as this search shows, and any such trap is at most metastable. Its starts had the ion at or beside its site, so that form and level are for an ion that has had no time to diffuse away. Parting into a neutral vacancy and a distant ion is often lower, and is estimated apart, where both were calculated. That adds the vacancy's formation energy to that of the added ion that is its cell's lowest in r²SCAN, with no interaction or barrier. Charge 0 wasn't searched, since all three traps of one electron that we tested gave it to the band in a larger cell. A formation energy has the Fermi level at the same method's conduction edge, counts F from ½F₂ and O from ½O₂ at rest, and has Kumagai and Oba's correction for a charge's images. A level (q/q′) is the Fermi level at which those charges' lowest forms tie. Unless they say otherwise, levels are counted from the same method's conduction edge in the perfect cell, with its atoms at rest, so a positive one is in the band. The valence edge is that cell's highest filled level, and a level under it means that the holes would rather be in the band. Two charges' forms may lie at different places, and what is calculated from both then includes the energy of that move. The edges are from a 2×2×2 mesh through Γ. Electrons that spread over more than a quarter of the atoms are the band's, and give no value. Atoms' charges and spins, lengths and harmonic wavenumbers are r²SCAN's, the last with all but the defect's own atoms held. A free energy adds the ideal gases, those atoms' modes and an O₂'s spin states, less the chosen O's three modes for each O of the film that those atoms include or replace, and no other change in the film's vibrations or edges. To see whether the glass itself had relaxed, each of r²SCAN's forms was undone and relaxed, which can miss a gain. A form one hop away wasn't, and may include one. It's the end of a hop that was recorded, and others may end lower. In, Ga and Zn count as bonded to O, F or N within 2.65, 2.35 and 2.5 Å, and to Cl within 0.35 more. Two anions are bonded within 2.1 Å, or 2.3 with Cl. A metal's count of O leaves out an added O₂. Its bond to O is broken or made if it passes that length by 0.15 Å on both sides. Coordinates are in Å from the middle of the defect's anions, or from the O that has most of a lone hole, as are a form's distances to the chosen site and to other forms. The film's change leaves out any atom that is added or taken out, with its bonds.", "film's_making": "The film is modelled by 8 cubic, periodic and stoichiometric cells of 162 atoms, with no surface and no hydrogen of their own. A learned potential cooled each from a melt, at 30 K/ps from 1,900 to 700 K, at no pressure. Most compositions were cooled more slowly, but those like this one then tend to crystallise. r²SCAN relaxed the cells to zero pressure, though a cube keeps a shear stress of about 1 GPa, and aged them: it put a vacancy (neutral, and +2) or a proton at each O, or a hydride beside each metal atom, relaxed, undid that and relaxed again, and kept any form that was over 0.04 eV lower with no O–O or metal–metal bond. A wider search can still find lower ones. A sputtered or ALD film isn't made so, and its structure may differ.", "known_errors": "At 30 sites of ten such defects in three compositions, r²SCAN's search was repeated with up to twice the starts and other random shakes. Of their 55 forms, 51 kept their energy within 0.05 eV. The other four differed by 0.3 to 0.5 eV (20 to 35% of r²SCAN's mean gap), two each way, so a search can miss a lower form. The two that fell were among the five traps beside F or Cl, so the level (+1/−1) may well be too high, there by 0.15 eV. In cells four times as large, relaxed again in r²SCAN at the lower cutoff and with no new search, 55 formation energies moved by 0.13 eV, and 39 levels by 0.12 (root mean squares; both about 9% of that gap). Those of charged added O, of two holes and of two trapped electrons moved by up to 0.5. At the same structures, 16 r²SCAN levels differed in VASP by 0.04 eV, and 47 formation energies by 0.08 (root mean squares; 3 and 6% of that gap). From each method's conduction edge, 27 two-electron levels of added O, and of N, F or Cl in an O's place, lay on average 0.60 eV higher in r²SCAN than in the RPA with G₀W₀'s edge, and 0.42 higher in HSE06 (20 and 14% of G₀W₀'s gap). DD-PBE0's and HISS's differed from the RPA's by 2 and 4% of it (root mean squares).", "lab_check": "No energy or level of this defect in an amorphous film was compared with a measurement, so those and their trends with composition are unchecked. In crystals, the enthalpies of making ZnF₂ and GaF₃ from their metals' oxides and F₂, with O₂ given off, were compared with measured ones, at 298 K and with r²SCAN's harmonic modes. HSE06's were 2.5% off (0.05 eV for each F; a root mean square), within our bar of 0.2 eV, r²SCAN's and DD-PBE0's 3%, and HISS's 6%. In crystalline In₂O₃ and ZnO, r²SCAN's search found no form that traps further electrons. That agrees with measured films of In₂O₃ and (Mg,Zn)O, in which F is a shallow donor, though most of their F gives no carrier. HSE06's gap of amorphous InGaZnO₄ is 21% under measured ones, and DD-PBE0's and HISS's are 8 to 9% over.", "cell": {"atoms": "In18 Ga18 Zn36 O90", "side_Å": 12.73, "film's_density_g/cm³": 5.67}, "site": "cell 4, site 136 (InGaZn2), an O that was chosen at random, apart from its cell's others", "that_O_in_the_perfect_film": {"its_metals_(and_how_many_O_each_has)": "Ga at 1.90 Å (4 O), Zn at 2.08 Å (4 O), In at 2.09 Å (4 O), Zn at 2.25 Å (5 O)", "Bader_charge_e": -1.3, "electron's_potential_energy_over_the_mean_at_O_eV": -0.74}, "cell's_gap_eV": {"r²SCAN": 1.33, "HSE06": 2.48, "DD-PBE0": 3.46, "HISS": 3.37, "HSE06, relaxed": 2.56}, "calculated_static_permittivity_in_the_correction": 11.5, "charges": [{"charge": "+1", "starting_structures": "35", "it_is": "a fluoride ion", "its_anions": [{"atom": "F", "its_metals_(and_how_many_O_each_has)": "Zn at 2.07 Å (3 O), In at 2.09 Å (3 O), Zn at 2.48 Å (4 O)", "Bader_charge_e": -0.79}], "from_the_chosen_site_Å": 0.48, "film's_change": {"furthest_move": "In by 0.84 Å", "move_over_0.5_Å": "1 In, 1 Ga, 1 Zn and 1 O", "bonds_broken": "1 In–O and 1 Zn–O", "bonds_made": "2 In–O, 1 Ga–O and 1 Zn–O"}, "its_own_atoms'_wavenumbers_cm⁻¹": [397, 255, 143], "formation_energy_eV": {"r²SCAN": -0.73, "HSE06": -0.51, "DD-PBE0": -0.1, "HISS": -0.08, "HSE06, relaxed": -0.47}, "of_which_the_images'_correction_in_r²SCAN_eV": 0.08, "to_add_for_a_free_energy_eV": {"against": "1 bar of F₂ and 0.2 bar of O₂"}}, {"charge": "−1", "starting_structures": "44, of which 19 shared their charge with a band, or had no bond to hold it", "it_is": "a fluoride ion, with two electrons trapped near it", "its_anions": [{"atom": "F", "its_metals_(and_how_many_O_each_has)": "Ga at 1.84 Å (3 O), Zn at 2.24 Å (3 O)", "Bader_charge_e": -0.8}], "trapped_electrons": {"of_the_highest_filled_level": "In with 3 O has 29% (and gains 0.85 e), Zn with 3 O has 13% (and gains 0.20 e)", "closest_of_those_metals": "In–Zn at 2.70 Å, against 3.16 in the perfect film"}, "from_the_chosen_site_Å": 3.57, "film's_change": {"furthest_move": "In by 0.94 Å", "move_over_0.5_Å": "2 In, 2 Zn, 2 Ga and 3 O", "bonds_broken": "1 In–O, 1 Ga–O and 1 Zn–O", "bonds_made": "2 In–O, 1 Ga–O and 3 Zn–O"}, "its_own_atoms'_wavenumbers_cm⁻¹": [498, 241, 125], "trapped_electrons'_Kohn–Sham_level_from_the_conduction_edge_eV": {"r²SCAN": -0.64, "HSE06": -1.28, "DD-PBE0": -2.16, "HISS": -1.81, "HSE06, relaxed": -1.28}, "formation_energy_eV": {"r²SCAN": 0.16, "HSE06": -0.04, "DD-PBE0": -0.44, "HISS": -0.14, "HSE06, relaxed": -0.07}, "of_which_the_images'_correction_in_r²SCAN_eV": 0.11, "to_add_for_a_free_energy_eV": {"against": "1 bar of F₂ and 0.2 bar of O₂"}}], "between_the_charges'_forms_in_r²SCAN_Å": {"+1 and −1": 3.1}, "levels_from_the_conduction_edge_eV": {"(+1/−1)": {"r²SCAN": 0.45, "HSE06": 0.23, "DD-PBE0": -0.17, "HISS": -0.03, "HSE06, relaxed": 0.2}}, "stablest_of_these_charges_at_the_conduction_edge,_before_any_hop": {"r²SCAN": "+1", "HSE06": "+1", "DD-PBE0": "−1", "HISS": "−1", "HSE06, relaxed": "+1"}, "those_methods_agree_on_it": false, "formation_energy_of_this_site's_bare_vacancy,_before_any_settling_elsewhere,_by_charge_eV": {"+2": {"r²SCAN": 2.96, "HSE06": 3.24, "DD-PBE0": 4.12, "HISS": 4.32, "HSE06, relaxed": 3.29}, "0": {"r²SCAN": 3.2, "HSE06": 3.03, "DD-PBE0": 3.1, "HISS": 3.51, "HSE06, relaxed": 3.02}}, "energy_of_filling_it_from_½F₂,_with_electrons_at_the_conduction_edge_eV": {"from charge 0 to +1": {"r²SCAN": -3.93, "HSE06": -3.53, "DD-PBE0": -3.2, "HISS": -3.59, "HSE06, relaxed": -3.49}, "from charge +2 to +1": {"r²SCAN": -3.7, "HSE06": -3.75, "DD-PBE0": -4.22, "HISS": -4.4, "HSE06, relaxed": -3.76}}, "if_it_parts_into_that_vacancy_and_a_distant_ion": {"added_ions_compared_in_this_cell": 2, "its_sum_with_the_neutral_vacancy's_eV": {"r²SCAN": -0.54, "HSE06": -0.76, "DD-PBE0": -1.18, "HISS": -1.06, "HSE06, relaxed": -0.81}, "level_(+1/−1)_with_that_sum,_from_the_conduction_edge_eV": {"r²SCAN": 0.1, "HSE06": -0.13, "DD-PBE0": -0.54, "HISS": -0.49, "HSE06, relaxed": -0.17}}, "notes": ["At charge −1 the ion lies 3.6 Å from its site, so that form may be better seen as an added ion near a neutral vacancy.", "At charge +1, the film doesn't go back once the defect is undone, but in r²SCAN stays 0.09 eV over where it began.", "At charge −1, the film doesn't go back once the defect is undone, but in r²SCAN stays 0.09 eV over where it began.", "In r²SCAN, HSE06 and relaxed HSE06 it's a shallow donor here, unless the ion can leave its site behind, and this form at −1 is at most metastable."], "note_on_the_runs": "A run of rough relaxations has up to four, with the time of all and the steps of the longest.", "run_times": ["rough r²SCAN relaxations of a search, in our DFT code, 38 runs (162 atoms): 81 to 3,069 s each on 4 vCPUs (AMD EPYC, Intel Xeon).", "relaxations with a learned potential, and not DFT (162 atoms): 7 s on one shared H100.", "r²SCAN relaxation and single point, in our DFT code, 4 runs (162 atoms): 146 to 596 s each on 8 vCPUs (AMD EPYC, Intel Xeon).", "single points in HSE06, DD-PBE0, HISS, with the search for lower states, in our DFT code, 2 runs (162 atoms): 47 to 51 s each on one H100.", "HSE06 relaxation and single point, in our DFT code, 2 runs (162 atoms): 22 to 25 s each on one H100.", "r²SCAN force constants by finite differences, in our DFT code, 3 runs (162 atoms): 166 to 462 s each on 8 vCPUs (AMD EPYC, Intel Xeon).", "the molecule F₂ in each method, with its modes, in our DFT code (2 atoms): 385 s on 8 vCPUs (Intel Xeon).", "the molecule O₂ in each method, in our DFT code (2 atoms): 54 s on one H200.", "rough r²SCAN relaxations of a search, in our DFT code (162 atoms): 8 s on one H200.", "r²SCAN relaxation and single point, in our DFT code (162 atoms): 12 s on one H200.", "single points in HSE06, DD-PBE0, HISS, with the search for lower states, in our DFT code (162 atoms): 41 s on one H200.", "HSE06 relaxation and single point, in our DFT code (162 atoms): 25 s on one H200.", "single points in r²SCAN, HSE06, DD-PBE0, HISS, with the search for lower states, in our DFT code (162 atoms): 126 s on one H200.", "single points in HSE06, with the search for lower states, in our DFT code (162 atoms): 39 s on one H200."]}